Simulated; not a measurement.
{"formula": "La2AgP2O", "space_group": "C2/m", "property": "point defect", "of": {"defect": "O vacancy"}, "method": {"name": "DD-RSH-CAM supercell at one k-point, with the atoms held where r²SCAN left them after a search in PBEsol, and corrected for its size", "program": "VASP 6.6.1, with our DFT code for the band gap and the permittivities, our DFT code for the step to the valence-band top, and pydefect 0.10.1 for the correction", "known_error": "Seven anion vacancies' levels were 0.2 eV from measured ones on average. Any check of this hybrid's levels against measurement, here or in the notes, used r²SCAN's step from the supercell's highest filled level to the valence-band top. None was repeated with the hybrid's own step, which is used here. That step is calculated in our DFT code, and is taken to be the same in VASP."}, "notes": ["In our tests on nine oxides of Zn, Cd or main-group metals, DD-RSH-CAM's gap was always wider than the measured one, by 0.7 eV on average. So this gap may be too wide, and levels may lie nearer one edge or both than is given.", "The remaining notes are on the crystal's structure and ground state.", "r²SCAN puts Cu's and Ag's filled d levels too high, so such a compound's gap is typically 0.6 to 1.1 eV too narrow, and can close."], "caution": "Some of these results are doubtful; see the notes after them.", "values": {"host_band_gap_eV": 0.51, "stable_charges": [1, 0], "further_charges_may_be_stable": true, "transition_levels": [{"charges": "+1/0", "above_valence_band_eV": null, "below_conduction_band_eV": null}]}, "structure": {"cell": {"a": 15.312, "b": 4.34, "c": 10.157, "beta": 131.01}, "sites": [["La", "4i", 0.1339, 0, 0.3119], ["La", "4i", 0.1726, 0, 0.7307], ["Ag", "4i", 0.4109, 0, 0.1223], ["P", "4i", 0.1517, 0, 0.0312], ["P", "4i", 0.454, 0, 0.55], ["O", "4i", 0.278, 0, 0.6286]], "relaxed_in": "r²SCAN", "starting_structure": "a calculated one, made by putting other elements into a structure from the Materials Project or the Crystallography Open Database and relaxing it with the learned potential PET-OMat"}, "ground_state": {"method": "r²SCAN", "program": "our DFT code", "energy_above_hull_meV_per_atom": 6, "magnetic_order": "none"}, "notes_on_the_results": {"notes": ["Those differ slightly, which adds to the error of any difference between the runs, and can by itself fail a check.", "Charges from +2 to −2 were calculated, in a supercell of 48 atoms whose images lie 10.0 Å apart. There, at one mean-value k-point, away from Γ, VASP relaxed ten defect structures with PBEsol, and then, with r²SCAN, the best at each charge that the defect held. A relaxation stops, often at its first step in the second functional, once it is predicted to gain under 4 meV more in the first or 8 meV in the second, and that gain is counted. One that runs out of steps may have up to 50 meV left. The size correction (after Kumagai and Oba) uses a static permittivity of 23 to 30 by axis, from our DFT code's perturbation theory with r²SCAN. That functional gives this crystal a direct gap of only 0.41 eV, so the permittivity is a rough one, from a coarse k-mesh that avoids the points of high symmetry.", "VASP then ran DD-RSH-CAM on three of the defect's structures and on the perfect cell, with the atoms held. Those are the states that were stable in r²SCAN or might become so, and the hybrid hasn't tested any other charge. The valence-band top is the perfect cell's highest level, moved by DD-RSH-CAM's own step from its k-point to the true top, and the gap of 0.5 eV is DD-RSH-CAM's by our DFT code. The step from the perfect cell's highest filled level to the valence-band top is 0.59 eV, by two DD-RSH-CAM runs in our DFT code on r²SCAN's structures: the perfect supercell at its one k-point, and the crystal's own cell on a k-mesh. Having only one k-point shifts that level, usually downwards through the exact exchange, and counting the step from it cancels that error. DD-RSH-CAM's share of exact exchange falls from 100% at short range to 9% at long range, which is the inverse of the crystal's electronic permittivity, and is half way between at 0.4 Å.", "As the Fermi level rises through the gap, the defect's charge goes from +1 to 0. (+1/0) isn't settled: at a charge of 0, a further electron may well be held like the one before it, but this method can't show by how much. It isn't known whether the defect can turn negative.", "Counting from the valence-band top, the study from r²SCAN's energies, in HSE06's gap of 0.6 eV, has (+1/0) not settled.", "At a charge of +1, with one unpaired electron and 74% of the atoms' spin on four La, its 4 nearest La (at first 2.42 Å away) move about 0.15 Å outwards.", "Much of the conduction-band bottom lies on La, whose 4f levels r²SCAN misplaces, so the defect's levels are less sure than usual.", "These further numbers aren't settled. By DD-RSH-CAM's own states, at +2, +1 and 0, (+1/0) lies 0.11 eV inside the conduction band. The energy of so spread an electron depends on the cell. At its one k-point, the perfect crystal's lowest empty level lies 0.46 eV above the conduction-band bottom, and the electron gains up to 0.16 eV by exchange with itself."]}, "run_times": {"this_property": ["Our DFT code, r²SCAN DFPT permittivity and Born charges with their ground state (12 atoms, 160 k-points, further k-points of its own for the field's response): 98 s on 16 vCPUs (AMD EPYC).", "Our DFT code, RPA@r²SCAN dielectric matrix at one q-point with its ground state (12 atoms, 3 k-points, 1,062 empty bands, 150 eV screening cutoff): 32 s on 16 vCPUs (Intel Xeon).", "Our DFT code, DD-RSH-CAM single point, 2 runs (12 atoms, 72 k-points): 2.4 to 5.3 min each on 16 vCPUs (Intel Xeon).", "Our DFT code, DD-RSH-CAM's screened stand-in single point with band energies (12 atoms, 72 k-points, bands at 3 k-points): 4.5 min on 16 vCPUs (Intel Xeon).", "Our DFT code, r²SCAN single point (12 atoms, 40 k-points): 7 s on 4 vCPUs (Intel Xeon).", "Our DFT code, HSE06 single point with band energies (12 atoms, 72 k-points, bands at 3 k-points): 4.6 min on 16 vCPUs (Intel Xeon).", "Our DFT code, HSE06 single point (12 atoms, 72 k-points): 2.4 min on 16 vCPUs (Intel Xeon).", "Our DFT code, r²SCAN single point with band energies (12 atoms, 81 k-points, bands at 4 k-points): 13 s on 4 vCPUs (Intel Xeon).", "Our DFT code, r²SCAN DFPT permittivity and Born charges with their ground state (12 atoms, 45 k-points): 2.1 min on 16 vCPUs (Intel Xeon).", "Our DFT code, r²SCAN DFPT Γ-point phonons with their ground state (12 atoms, 45 k-points): 9.3 min on 16 vCPUs (Intel Xeon).", "pydefect, finite-size charge corrections, 12 runs: 2 to 3 s each on 4 vCPUs (AMD EPYC), summing to 28 s.", "Our DFT code, DD-RSH-CAM single point of the perfect supercell for the step to the valence-band top (48 atoms, 1 k-point): 28 s on 16 vCPUs (Intel Xeon).", "Our DFT code, DD-RSH-CAM single point with band edges for the step to the valence-band top (12 atoms, 112 k-points): 77 s on 16 vCPUs (Intel Xeon).", "Its runs, timed or not, include those on the perfect crystal, and the semilocal search for the defect's structures."]}}